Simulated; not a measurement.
{"formula": "Ti2IrPd", "space_group": "P4/mmm", "property": "magnetic moments under pressure", "method": {"name": "r²SCAN, from cells of slightly less and more volume with the shape and atoms relaxed, at 0 K", "program": "dft", "known_error": "In our tests of r²SCAN on three strongly magnetic metals, the net moment's fall with pressure was within 12% of the measured one in two of them, but three times too small in YFe₂, and in 29 crystals whose d ln m/d ln V was 1 or more, another meta-GGA found no magnetic order in half, and typically differed by a factor of two in the rest."}, "notes": ["The values leave out spin–orbit coupling."], "caution": "The crystal's structure or ground state is in some doubt; see the notes after the results.", "structure": {"cell": {"a": 2.874, "c": 7.363}, "sites": [["Ti", "2g", 0, 0, 0.2379], ["Ir", "1c", 0.5, 0.5, 0], ["Pd", "1d", 0.5, 0.5, 0.5]], "relaxed_in": "r²SCAN", "starting_structure": "a calculated one from the Alexandria database"}, "values": {"log_moment_slope_with_log_volume": 1.13, "hydrostatic_bulk_modulus_GPa": 196}, "ground_state": {"method": "r²SCAN", "program": "dft", "energy_above_hull_meV_per_atom": 17, "magnetic_order": "antiferromagnetic"}, "notes_on_the_results": {"notes": ["With 2% less and more volume (steps of 0.02 in ln V), and the shape and atoms relaxed, in the same magnetic order, the pressure changes by +4.10 and −3.74 GPa, which is a bulk modulus of 196 GPa. Each 1% of volume changes a by 0.34% and c by 0.33%.", "The integral of the spin density's size, which is 0.27 μB per atom, changes by −2.13% when squeezed and by +2.39% when stretched, so d ln m/d ln V is 1.13.", "The remaining notes are on the crystal's structure and ground state.", "DFT often gives a metal weak moments that the real one lacks, so this one's may not be real."]}, "run_times": {"this_property": ["r²SCAN relaxation in a fixed cell, 5 runs (4 atoms, 3,468 k-points, spin-polarised): from 19 s (1 step) to 45 s (3 steps) on 16 vCPUs (Intel Xeon), summing to 2.7 min."]}}